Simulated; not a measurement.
{"formula": "ErOs2Si2", "space_group": "I4/mmm", "property": "relaxed structure and formation energy", "method": {"name": "r²SCAN", "program": "our DFT code", "known_error": "On compounds of trivalent lanthanides with 4f in the core in our tests, it missed measured volumes by 1.5% and five formation enthalpies by 0.1 eV per atom on average. Its competing phases and elements may have used one too. Put on one zero, their energies agreed within 0.13 meV per atom in nine of ten, but about one magnetic run in fifty ended in another state."}, "notes": ["A learned potential took the relaxation's first steps, and DFT finished it. No distortion of lower symmetry was looked for, except any that an order of spins or orbitals brings, so the crystal may be unstable against one.", "The values with spin–orbit coupling rest on a further run, with no atom moved. All the others leave it out. The coupling's change in the states at the Fermi level is from a coarse mesh of k-points, which in our tests left it up to 0.06 per eV per atom off.", "The hull is built from a list of measured and predicted phases of these elements, in the same method. Most of those were relaxed by a learned potential and then loosely by DFT, which in a few left the potential's cell as it was.", "The states at the Fermi level are averaged over about 0.1 eV.", "The formation energy is relative to hcp Er (taken without spin, though weak 5d moments would lower it by about 20 meV per atom), hcp Os and diamond Si.", "Our list of phases has no other structure of this formula, so none was compared.", "Er is calculated as trivalent, with its 4f electrons held in the core, so their moment and levels are left out. Its PAW file is pslibrary's, regenerated with an added f projector that was set by agreement with VASP.", "Holding 4f in the core leaves false steps in formation energy from one lanthanide to the next. The energy above the hull mostly cancels these steps. A frozen 4f shell overstates the lanthanides' contraction. In our r²SCAN tests against measured cells, insulators' volumes were typically 2% too large with Pr or Nd and 1 to 2% too small with Dy to Tm, against 0.5% too large with Y, La or Lu.", "Its values with spin–orbit coupling are our DFT code's without it, plus the changes that VASP finds in r²SCAN, since our DFT code can't add it with our PAW files that hold 4f electrons in the core."], "values": {"formation_energy_eV_per_atom": -0.787, "energy_above_hull_meV_per_atom": 0, "band_gap_eV": 0.0, "states_at_fermi_level_per_eV_per_atom": 0.52, "unenhanced_sommerfeld_coefficient_mJ_per_K2_per_mol_of_atoms": 1.22, "density_g_per_cm3": 12.2, "volume_Å3_per_atom": 16.44, "magnetic_order_without_4f_moments": "none", "formation_energy_with_spin_orbit_eV_per_atom": -0.786, "band_gap_with_spin_orbit_eV": 0.0, "states_at_fermi_level_with_spin_orbit_per_eV_per_atom": 0.53, "dimensions_of_bonding": 3, "is_polar": false, "nearest_neighbours_Å": {"Os–Si": 2.38, "Er–Os": 3.16}, "neighbours": {"Er": "8 Os at 3.16 Å and 8 Si at 3.18 Å [2 more Si at 3.55 Å]", "Os": "4 Si at 2.38 Å, 4 Os at 2.94 Å and 4 Er at 3.16 Å", "Si": "4 Os at 2.38 Å, 1 Si at 2.45 Å and 4 Er at 3.18 Å [1 more Er at 3.55 Å]"}, "lowest_mixture_of_other_formulas": [{"formula": "Er2Os3Si5", "space_group": "P4/mnc", "share_of_atoms": 0.667, "formation_energy_eV_per_atom": -0.782, "structure_is_by_analogy": true}, {"formula": "ErOsSi", "space_group": "Pnma", "share_of_atoms": 0.2, "formation_energy_eV_per_atom": -0.791, "structure_is_by_analogy": true}, {"formula": "Os", "share_of_atoms": 0.133}], "energy_above_that_mixture_meV_per_atom": -108}, "measured": ["Measured at an unlisted temperature: a = 4.116 Å and c = 9.627 Å (Kolenda et al., Journal of Magnetism and Magnetic Materials 49, 250, 1985; COD 1524729). The relaxed volume is 0.8% larger. In the measured cell, the relaxed fractional coordinates put every atom within 0.01 Å of its measured place.", "Measured: volume 16.31 Å³/atom (diffraction)."], "structure": {"cell": {"a": 4.151, "c": 9.541}, "sites": [["Er", "2a", 0, 0, 0], ["Os", "4d", 0, 0.5, 0.25], ["Si", "4e", 0, 0, 0.3718]], "relaxed_in": "r²SCAN", "before_relaxation": {"source": "a measured one from the Crystallography Open Database", "space_group": "I4/mmm", "cell": {"a": 4.116, "c": 9.627}, "sites": [["Er", "2a", 0, 0, 0], ["Os", "4d", 0, 0.5, 0.25], ["Si", "4e", 0, 0, 0.3726]]}}, "notes_on_the_results": {"notes": ["The relaxed crystal is itself among the listed phases, one from the Materials Project, and the Materials Project or the COD lists a sample in its space group.", "No lower state came from starting with parallel or opposed spins."]}, "run_times": {"relaxation_and_ground_state": ["Our DFT code, r²SCAN single point, 13 runs: from 6 s (5 atoms, 400 k-points, light settings) to 19 s (10 atoms, 216 k-points, spin-polarised, light settings) on 4 vCPUs (AMD EPYC), summing to 2.2 min.", "Our DFT code, r²SCAN relaxation (5 atoms, 512 k-points, 5 steps): 12 s on 4 vCPUs (AMD EPYC).", "Our DFT code, r²SCAN single point with band energies (5 atoms, 512 k-points, bands at 284 k-points): 16 s on 4 vCPUs (AMD EPYC)."]}}